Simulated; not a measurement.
{"formula": "CsBi4Te6", "space_group": "C2/m", "property": "the band gap in LAK, TASK, mTASK or HLE17, semilocal stand-ins for a hybrid", "method": {"name": "a meta-GGA made for gaps, starting from the crystal as relaxed in r²SCAN+rVV10", "program": "VASP 6.6.1", "settings": {"functional": "mTASK"}, "run_in": "mTASK", "in_general": "Each meta-GGA is self-consistent on the ground state's structure and magnetic order, without spin–orbit coupling. Against measured gaps, our mean signed errors for s–p semiconductors and for insulators over 4.5 eV were: TASK +0.1 and −0.5 eV, mTASK +0.4 and +0.5, LAK −0.2 and −2.4, HLE17 −0.3 and −1.7, and r²SCAN −0.6 and −2.5. All were low for oxides with empty d shells, and TASK averaged −0.7 in oxides and fluorides. VASP gives the levels, and our own scripts find the band edges. Any check in GPAW calls Libxc through a wrapper of our own for LAK and HLE17, and makes some of its PAW files afresh.", "caveats": ["With Tl, Pb or Bi, mTASK's gaps lay 1.0 eV over the measured ones on average in our six tests, partly for want of spin–orbit coupling."]}, "notes": ["With Tl, Pb or Bi, mTASK's gaps lay 1.0 eV over the measured ones on average in our six tests, partly for want of spin–orbit coupling."], "structure": {"cell": {"a": 52.026, "b": 4.397, "c": 14.53, "beta": 101.23}, "sites": [["Cs", "4i", 0.0542, 0, 0.0111], ["Cs", "4i", 0.3129, 0, 0.9845], ["Bi", "4i", 0.0149, 0, 0.2931], ["Bi", "4i", 0.0404, 0, 0.6387], ["Bi", "4i", 0.1359, 0, 0.2515], ["Bi", "4i", 0.1634, 0, 0.5912], ["Bi", "4i", 0.2646, 0, 0.2431], ["Bi", "4i", 0.2873, 0, 0.5894], ["Bi", "4i", 0.3848, 0, 0.223], ["Bi", "4i", 0.4105, 0, 0.5605], ["Te", "4i", 0.0808, 0, 0.2882], ["Te", "4i", 0.1055, 0, 0.6006], ["Te", "4i", 0.1244, 0, 0.9186], ["Te", "4i", 0.2027, 0, 0.2576], ["Te", "4i", 0.2251, 0, 0.575], ["Te", "4i", 0.2393, 0, 0.8976], ["Te", "4i", 0.3242, 0, 0.2592], ["Te", "4i", 0.346, 0, 0.5721], ["Te", "4i", 0.3775, 0, 0.8881], ["Te", "4i", 0.4418, 0, 0.2182], ["Te", "4i", 0.4665, 0, 0.5345], ["Te", "4i", 0.4922, 0, 0.8523]], "relaxed_in": "r²SCAN+rVV10", "starting_structure": "a measured one from the Crystallography Open Database"}, "values": {"band_gap_in_mTASK_in_eV": 0.89, "excess_of_the_least_direct_gap_over_the_band_gap_in_mTASK_in_eV": 0.03}, "notes_on_the_results": {"notes": ["Band gap in mTASK, by VASP, on the structure that r²SCAN+rVV10 gave: 0.89 eV, indirect, from Γ to a point near k = (0.92, 0, −0.14). At their nearest, the two edges' k-points lie 0.12 Å⁻¹ apart. The least direct gap is 0.92 eV, at a point near k = (0.52, 0, −0.05). Here k is in the reciprocal axes of the conventional cell.", "Band gap in r²SCAN+rVV10 itself, by our DFT code in the ground state: 0.54 eV, indirect, from Γ to a point near k = (0.45, 0, −0.16)."]}, "run_times": {"this_calculation": ["VASP, mTASK ground state and band-edge search (44 atoms, 40 k-points): 3.1 h on 60 vCPUs (AMD EPYC)."]}}